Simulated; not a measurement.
{"formula": "Ni6IrZn2", "space_group": "C2/m", "property": "Bader charges", "method": {"name": "r²SCAN, with Bader's analysis of the density", "program": "our DFT code", "known_error": "In our tests on over 100 crystals, our DFT code's and VASP's mean charges of an element differed by 0.01 e in the median, and by about 0.3 e at most, in perchlorates, where our DFT code's match a calculation with all the electrons."}, "notes": ["Sites are numbered by element in the order of the structure's list, and are given only where an element's atoms differ by 0.05 e or more.", "A Bader charge is not an oxidation state: in a salt it's usually smaller, and in an alloy it also counts how the atoms share the space.", "Our own script averages the atoms' charges, and gives any maximum of the density on a bond between two like atoms of a non-metal or metalloid to those atoms.", "Electrons between the atoms, as in an electride, count as an atom's unless the density has a maximum there.", "The values leave out spin–orbit coupling."], "caution": "The crystal's structure or ground state is in some doubt; see the notes after the results.", "structure": {"cell": {"a": 8.283, "b": 2.551, "c": 9.967, "beta": 95.12}, "sites": [["Ni", "4i", 0.1393, 0, 0.4309], ["Ni", "4i", 0.2852, 0, 0.1101], ["Ni", "4i", 0.4314, 0, 0.782], ["Ir", "2a", 0, 0, 0], ["Zn", "4i", 0.1451, 0, 0.6741]], "relaxed_in": "r²SCAN", "starting_structure": "a calculated one from the Alexandria database"}, "values": {"mean_charges_e": {"Ni": -0.02, "Ir": -0.42, "Zn": 0.28}, "charges_of_unlike_sites_e": {"Ni1": -0.13, "Ni2": 0.09, "Ni3": -0.03}, "mean_basin_volumes_Å3": {"Ni": 11.2, "Ir": 15.2, "Zn": 11.2}}, "ground_state": {"method": "r²SCAN", "program": "our DFT code", "energy_above_hull_meV_per_atom": 87, "magnetic_order": "antiferromagnetic", "kind_of_order_is_decided_in_this_method": false}, "notes_on_the_results": {"notes": ["The remaining notes are on the crystal's structure and ground state.", "The magnetic order is undecided, since the lowest states are too close to rank with confidence. DFT often gives a metal weak moments that the real one lacks, so this one's may not be real."]}, "run_times": {"this_property": ["Our DFT code, r²SCAN single point with Bader charges (9 atoms, 900 k-points, spin-polarised): 3.0 min on 16 vCPUs (AMD EPYC)."]}}